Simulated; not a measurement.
{"formula": "Ba6BiSe2I3", "space_group": "C2/m", "property": "band gap", "method": {"name": "HSE06, without phonons or spin–orbit coupling, but for the values that name the coupling", "program": "dft", "known_error": "In our tests HSE06 closed several narrow gaps, of up to 0.3 eV, and an optical one of 0.75 eV. A zero can also be false where the real crystal has a lower symmetry."}, "notes": ["The calculation keeps the crystal's symmetry, so it could miss a gap that needs orbitals or charges to order, or atoms to pair."], "values": {"band_gap_eV": 0.0, "band_gap_with_spin_orbit_eV": 0.0}, "structure": {"cell": {"a": 8.368, "b": 14.496, "c": 8.536, "beta": 109.08}, "sites": [["Ba", "4i", 0.2715, 0, 0.7802], ["Ba", "8j", 0.2464, 0.1721, 0.2225], ["Bi", "2a", 0, 0, 0], ["Se", "4g", 0, 0.3328, 0], ["I", "2d", 0, 0.5, 0.5], ["I", "4h", 0, 0.162, 0.5]], "relaxed_in": "r²SCAN+rVV10", "starting_structure": "a calculated one from the Alexandria database"}, "ground_state": {"method": "r²SCAN+rVV10", "program": "dft", "energy_above_hull_meV_per_atom": 1, "band_gap_eV": 0.0, "band_gap_with_spin_orbit_eV": 0.0, "magnetic_order": "none"}, "notes_on_the_results": {"notes": ["When HSE06 is made self-consistent with spin–orbit coupling, there is still no gap."]}, "run_times": {"this_property": ["HSE06 single point with band energies (12 atoms, 36 k-points, bands at 10 k-points): 61 s on 32 vCPUs (Intel Xeon).", "r²SCAN+SOC single point with band energies (12 atoms, 4×4×4 k-mesh, with a search for the band edges over many further k-points): 85 s on 16 vCPUs (Intel Xeon).", "HSE06+SOC single point with band energies (12 atoms, 36 k-points, bands at 5 k-points): 7.7 min on 32 vCPUs (Intel Xeon).", "r²SCAN single point (12 atoms, 3×3×3 k-mesh): 18 s on 4 vCPUs (Intel Xeon).", "r²SCAN single point (12 atoms, 192 k-points): 13 s on 16 vCPUs (AMD EPYC).", "r²SCAN single point with band energies (12 atoms, 96 k-points, bands at 150 k-points): 54 s on 16 vCPUs (Intel Xeon).", "Together these used 5.3 vCPU-hours."]}}